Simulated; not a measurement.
{"series": "Core levels of the products of the adsorption of the chlorosilanes on bare β-Si₃N₄(10-10)", "what_changes": "the number of Cl", "about": "These values are gathered from the members' own records, and the series may have further members that aren't given here. A pair of members is compared in the methods that have both. The methods disagree on it if two put it in opposite orders, each by more than any stated margin, and it's otherwise too close to tell if one is within that margin. Signs are counted likewise. A percentage is null where the mean size is within the margin. Agreement between methods doesn't show that they're right.", "quantities": [{"quantity": "Si 2p3/2 binding energy from the clean face's vacuum level, in eV", "methods_and_checks": ["Plane-wave PAW DFT in VASP 6.6.1, as the difference of total energies with and without a core hole, corrected on a surface for the hole's periodic images. Each functional takes the same structure, which r²SCAN+rVV10 in our DFT code relaxed, mostly from a learned potential's proposal. Each element's binding energies are tied to one measured line, so the functionals' agreement on their size shows little, and it's their changes between members that test them. The runs have a frozen core, and on our test molecules r²SCAN's 2p shifts of Al, Si, P and S were on average 6 to 7% larger than all-electron PySCF's, by up to 0.6 eV, and some metals' were off by as large a share or more. A small shift whose initial- and final-state parts nearly cancel can be off by a larger one. A member with unlike atoms of an element gives the sort that its note names. Unless the quantity names an element, that atom can be of another element from one member to the next, as the one that binds comes first. Outside metals each face has its own zero, its vacuum level, so a change of binding energy between faces includes that of their potentials, and spectra wouldn't show it as it stands. Members can differ in their site and coverage, and their own records have the known errors."], "members": [{"member": "SiH4", "note": "2p3/2 of Si in SiH3, bonded to 3 H, and to N of the surface; its sort is unchecked against measurements", "r²SCAN": 106.51, "HSE06": 106.54, "PBEsol": 106.44}, {"member": "SiH2Cl2", "note": "2p3/2 of Si in ClH2Si, bonded to 2 H and Cl, and to N of the surface; its sort is unchecked against measurements", "r²SCAN": 107.21, "HSE06": 107.25, "PBEsol": 107.1}, {"member": "SiCl4", "note": "2p3/2 of Si in Cl2Si, bonded to 2 Cl, and to 2 N of the surface; its sort is unchecked against measurements", "r²SCAN": 108.52, "HSE06": 108.59, "PBEsol": 108.33}], "agreement": {"margin": 0.1, "all methods": {"on_each_member's_sign": {"agree": 3, "disagree": 0}, "on_each_pair's_order": {"agree": 3, "disagree": 0}}, "HSE06 against r²SCAN": {"on_each_member's_sign": {"agree": 3, "disagree": 0}, "on_each_pair's_order": {"agree": 3, "disagree": 0}, "mean_difference": 0.0467, "mean_absolute_difference_as_percent_of_the_mean_size": 0.0, "mean_absolute_difference_in_changes_between_members_as_percent_of_their_mean_size": 2.0}, "PBEsol against r²SCAN": {"on_each_member's_sign": {"agree": 3, "disagree": 0}, "on_each_pair's_order": {"agree": 3, "disagree": 0}, "mean_difference": -0.123, "mean_absolute_difference_as_percent_of_the_mean_size": 0.1, "mean_absolute_difference_in_changes_between_members_as_percent_of_their_mean_size": 6.0}}}, {"quantity": "shift of the named atom's line from the free molecule's, in eV", "methods_and_checks": ["Plane-wave PAW DFT in VASP 6.6.1, as the difference of total energies with and without a core hole, corrected on a surface for the hole's periodic images. Each functional takes the same structure, which r²SCAN+rVV10 in our DFT code relaxed, mostly from a learned potential's proposal. Each element's binding energies are tied to one measured line, so the functionals' agreement on their size shows little, and it's their changes between members that test them. The runs have a frozen core, and on our test molecules r²SCAN's 2p shifts of Al, Si, P and S were on average 6 to 7% larger than all-electron PySCF's, by up to 0.6 eV, and some metals' were off by as large a share or more. A small shift whose initial- and final-state parts nearly cancel can be off by a larger one. A member with unlike atoms of an element gives the sort that its note names. Unless the quantity names an element, that atom can be of another element from one member to the next, as the one that binds comes first. Outside metals each face has its own zero, its vacuum level, so a change of binding energy between faces includes that of their potentials, and spectra wouldn't show it as it stands. Members can differ in their site and coverage, and their own records have the known errors."], "members": [{"member": "SiH4", "note": "2p3/2 of Si in SiH3, bonded to 3 H, and to N of the surface; counted from free SiH4's Si bonded to 4 H; its sort is unchecked against measurements", "r²SCAN": -0.59, "HSE06": -0.56, "PBEsol": -0.66}, {"member": "SiH2Cl2", "note": "2p3/2 of Si in ClH2Si, bonded to 2 H and Cl, and to N of the surface; counted from free SiH2Cl2's Si bonded to 2 H and 2 Cl; its sort is unchecked against measurements", "r²SCAN": -1.64, "HSE06": -1.63, "PBEsol": -1.64}, {"member": "SiCl4", "note": "2p3/2 of Si in Cl2Si, bonded to 2 Cl, and to 2 N of the surface; counted from free SiCl4's Si bonded to 4 Cl; its sort is unchecked against measurements", "r²SCAN": -1.68, "HSE06": -1.69, "PBEsol": -1.66}], "agreement": {"margin": 0.1, "all methods": {"on_each_member's_sign": {"agree": 3, "disagree": 0}, "on_each_pair's_order": {"agree": 2, "disagree": 0, "too_close_to_tell": 1}}, "HSE06 against r²SCAN": {"on_each_member's_sign": {"agree": 3, "disagree": 0}, "on_each_pair's_order": {"agree": 2, "disagree": 0, "too_close_to_tell": 1}, "mean_difference": 0.01, "mean_absolute_difference_as_percent_of_the_mean_size": 1.3, "mean_absolute_difference_in_changes_between_members_as_percent_of_their_mean_size": 3.7}, "PBEsol against r²SCAN": {"on_each_member's_sign": {"agree": 3, "disagree": 0}, "on_each_pair's_order": {"agree": 2, "disagree": 0, "too_close_to_tell": 1}, "mean_difference": -0.0167, "mean_absolute_difference_as_percent_of_the_mean_size": 2.3, "mean_absolute_difference_in_changes_between_members_as_percent_of_their_mean_size": 8.3}}}, {"quantity": "shift from the substrate's own line, of a surface atom that the species has changed, in eV", "methods_and_checks": ["Plane-wave PAW DFT in VASP 6.6.1, as the difference of total energies with and without a core hole, corrected on a surface for the hole's periodic images. Each functional takes the same structure, which r²SCAN+rVV10 in our DFT code relaxed, mostly from a learned potential's proposal. Each element's binding energies are tied to one measured line, so the functionals' agreement on their size shows little, and it's their changes between members that test them. The runs have a frozen core, and on our test molecules r²SCAN's 2p shifts of Al, Si, P and S were on average 6 to 7% larger than all-electron PySCF's, by up to 0.6 eV, and some metals' were off by as large a share or more. A small shift whose initial- and final-state parts nearly cancel can be off by a larger one. A member with unlike atoms of an element gives the sort that its note names. Unless the quantity names an element, that atom can be of another element from one member to the next, as the one that binds comes first. Outside metals each face has its own zero, its vacuum level, so a change of binding energy between faces includes that of their potentials, and spectra wouldn't show it as it stands. Members can differ in their site and coverage, and their own records have the known errors."], "members": [{"member": "SiH4", "note": "1s of surface N bonded to 2 Si, and to Si of the species; its sort is unchecked against measurements", "r²SCAN": -0.44, "HSE06": -0.44, "PBEsol": -0.44}, {"member": "SiH2Cl2", "note": "1s of surface N bonded to 2 Si, and to Si of the species; its sort is unchecked against measurements", "r²SCAN": -0.34, "HSE06": -0.37, "PBEsol": -0.36}, {"member": "SiCl4", "note": "1s of surface N bonded to 2 Si, and to Si of the species; its sort is unchecked against measurements", "r²SCAN": -0.07, "HSE06": -0.05, "PBEsol": -0.1}], "agreement": {"margin": 0.1, "all methods": {"on_each_member's_sign": {"agree": 2, "disagree": 0, "too_close_to_tell": 1}, "on_each_pair's_order": {"agree": 2, "disagree": 0, "too_close_to_tell": 1}}, "HSE06 against r²SCAN": {"on_each_member's_sign": {"agree": 2, "disagree": 0, "too_close_to_tell": 1}, "on_each_pair's_order": {"agree": 2, "disagree": 0, "too_close_to_tell": 1}, "mean_difference": -0.00333, "mean_absolute_difference_as_percent_of_the_mean_size": 5.9, "mean_absolute_difference_in_changes_between_members_as_percent_of_their_mean_size": 13.5}, "PBEsol against r²SCAN": {"on_each_member's_sign": {"agree": 2, "disagree": 0, "too_close_to_tell": 1}, "on_each_pair's_order": {"agree": 2, "disagree": 0, "too_close_to_tell": 1}, "mean_difference": -0.0167, "mean_absolute_difference_as_percent_of_the_mean_size": 5.9, "mean_absolute_difference_in_changes_between_members_as_percent_of_their_mean_size": 8.1}}}, {"quantity": "Cl 2p3/2 binding energy from the clean face's vacuum level, in eV", "methods_and_checks": ["Plane-wave PAW DFT in VASP 6.6.1, as the difference of total energies with and without a core hole, corrected on a surface for the hole's periodic images. Each functional takes the same structure, which r²SCAN+rVV10 in our DFT code relaxed, mostly from a learned potential's proposal. Each element's binding energies are tied to one measured line, so the functionals' agreement on their size shows little, and it's their changes between members that test them. The runs have a frozen core, and on our test molecules r²SCAN's 2p shifts of Al, Si, P and S were on average 6 to 7% larger than all-electron PySCF's, by up to 0.6 eV, and some metals' were off by as large a share or more. A small shift whose initial- and final-state parts nearly cancel can be off by a larger one. A member with unlike atoms of an element gives the sort that its note names. Unless the quantity names an element, that atom can be of another element from one member to the next, as the one that binds comes first. Outside metals each face has its own zero, its vacuum level, so a change of binding energy between faces includes that of their potentials, and spectra wouldn't show it as it stands. Members can differ in their site and coverage, and their own records have the known errors."], "members": [{"member": "SiH2Cl2", "note": "2p3/2 of Cl, bonded to Si of the surface; its sort is unchecked against measurements", "r²SCAN": 205.38, "HSE06": 205.39, "PBEsol": 205.37}, {"member": "SiCl4", "note": "2p3/2 of Cl, bonded to Si of the surface; its sort is unchecked against measurements", "r²SCAN": 205.26, "HSE06": 205.26, "PBEsol": 205.26}], "agreement": {"margin": 0.1, "all methods": {"on_each_member's_sign": {"agree": 2, "disagree": 0}, "on_each_pair's_order": {"agree": 1, "disagree": 0}}, "HSE06 against r²SCAN": {"on_each_member's_sign": {"agree": 2, "disagree": 0}, "on_each_pair's_order": {"agree": 1, "disagree": 0}, "mean_difference": 0.005, "mean_absolute_difference_as_percent_of_the_mean_size": 0.0, "mean_absolute_difference_in_changes_between_members_as_percent_of_their_mean_size": 8.3}, "PBEsol against r²SCAN": {"on_each_member's_sign": {"agree": 2, "disagree": 0}, "on_each_pair's_order": {"agree": 1, "disagree": 0}, "mean_difference": -0.005, "mean_absolute_difference_as_percent_of_the_mean_size": 0.0, "mean_absolute_difference_in_changes_between_members_as_percent_of_their_mean_size": 8.3}}}]}